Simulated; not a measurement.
{"formula": "CaMn2O4", "space_group": "Fddd", "property": "magnetic ordering temperature, exchange couplings and magnons", "method": {"name": "r²SCAN linear response, with a classical Monte Carlo", "program": "The DFT code and UppASD 6.0.2"}, "notes": ["The spins are turned slightly, with all the electrons free to relax, and the energy is mapped on E = −Σ J e·e over pairs of unit vectors, so a positive J favours parallel spins.", "The magnons are from linear spin-wave theory without anisotropy.", "The response leaves out the U with which the crystal was relaxed.", "The Curie–Weiss temperature is much rougher than an ordering temperature, and can have the wrong sign where couplings compete.", "A coupling's neighbours are the number of such pairs that an atom of its first site has, on average.", "With the same couplings, quantum spins S would have mean-field and Curie–Weiss temperatures (S + 1)/S times as large as these classical ones.", "The remaining notes are on the crystal's structure and ground state.", "In our tests on oxides, the gap in r²SCAN with a U missed measured ones by 0.5 eV on average, and was about as often too wide as too narrow.", "r²SCAN+U can choose the wrong magnetic order, or give one to a crystal that really has none."], "values": {"neel_temperature_K": 103, "mean_field_temperature_K": 231, "curie_weiss_temperature_K": -352, "model_keeps_the_order": true, "magnon_bandwidth_meV": 38, "fastest_magnon_speed_km_per_s": 13, "slowest_magnon_speed_km_per_s": 5.4, "mean_spins_with_what_they_induce_μB": {"Mn": 3.94}, "chief_couplings": [{"pair": "Mn–Mn", "distance_Å": 2.85, "neighbours": 2, "spins": "opposed", "J_meV": -26.2}, {"pair": "Mn–Mn", "distance_Å": 3.16, "neighbours": 2, "spins": "parallel", "J_meV": -7.3}, {"pair": "Mn–Mn", "distance_Å": 3.49, "neighbours": 2, "spins": "opposed", "J_meV": -11.2}]}, "measured": ["Measured on CaMn2O4 (orthorhombic, Pbcm): Néel temperature 225 K.", "Measured on CaMn2O4 (marokite, Pbcm): Néel temperature 220 K."], "structure": {"origin_choice": 2, "cell": {"a": 6.875, "b": 9.093, "c": 10.583}, "sites": [["Ca", "8a", 0.125, 0.125, 0.125], ["Mn", "16d", 0.5, 0.5, 0.5], ["O", "32h", 0.0234, 0.2909, 0.981]], "relaxed_in": "r²SCAN+U (U = 1.7 eV on Mn)", "starting_structure": "a calculated one from the Alexandria database"}, "ground_state": {"method": "r²SCAN+U", "program": "dft", "energy_above_hull_meV_per_atom": 50, "magnetic_order": "antiferromagnetic"}, "notes_on_the_results": {"notes": ["In this calculation it is an insulator.", "All of one atom's couplings add up to: Mn +59.8 meV. In such a sum each counts as positive where it favours this order. The model fades them out between 7 and 14 Å, and each sum is of the faded ones, though the chief couplings are given whole. In the model, parallel spins lie 75 meV per spin above this order, with the structure held.", "In the model this order is stable against every small turn, so no spiral, canting or other order lies lower.", "The response is on a k-mesh of 125 points, with a smearing of 0.05 eV.", "For Cr, Mn, Fe and Ni, r²SCAN's couplings are usually too strong (judging by Alaei et al., arXiv:2504.15764). Classical spins order too low, which partly hides that in the temperature.", "The remaining notes are on the crystal's structure and ground state.", "The crystal lies 50 meV per atom above another structure of this formula, a measured one (COD 9012372) in space group Pbcm."]}, "run_times": {"this_property": ["r²SCAN single point (14 atoms, 105 k-points, spin-polarised, light settings): 39 s on 4 vCPUs (Intel Xeon).", "r²SCAN single point with exchange couplings (14 atoms, 5×5×5 k-mesh, spin-polarised): 2.0 min on 16 vCPUs (Intel Xeon).", "UppASD, classical Heisenberg Monte Carlo temperature scan with the model's ground state and spin waves (4 spins and 556 couplings per cell, supercells of some thousands of spins): 94 s on 2 vCPUs (Intel Xeon).", "Together these used 37 vCPU-minutes."]}}